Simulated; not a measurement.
{"formula": "La2Pd2GeBi", "space_group": "P-6m2", "property": "plasma frequency and Fermi velocity", "method": {"name": "r²SCAN", "program": "The DFT code and BoltzTraP2 26.3.1", "known_error": "In our tests on 28 metals, its plasma frequencies missed the measured ones by 13% in the median and were mostly too high, most of all in the magnets Fe and FeSn, at 1.7 and 2.6 times the measured."}, "notes": ["BoltzTraP2 interpolated the bands from 264 irreducible k-points. The sums over the Fermi surface are at 300 K, without spin–orbit coupling. The plasma frequency is Drude's, unscreened. All electrons are taken to have one mean free path λ, which isn't calculated. Correlations that make electrons heavier are left out."], "values": {"plasma_frequency_eV": 3.02, "rms_fermi_velocity_1e5_m_per_s": 3.84, "resistivity_times_mean_free_path_1e-16_ohm_m2": 25.2, "lowest_plasma_frequency_eV": 1.34, "highest_plasma_frequency_eV": 3.58, "resistivity_times_mean_free_path_along_best_axis_1e-16_ohm_m2": 19.4, "resistivity_times_mean_free_path_along_worst_axis_1e-16_ohm_m2": 63.7}, "structure": {"cell": {"a": 4.541, "c": 8.47}, "sites": [["La", "2g", 0, 0, 0.2688], ["Pd", "1c", "1/3", "2/3", 0], ["Pd", "1f", "2/3", "1/3", 0.5], ["Ge", "1d", "1/3", "2/3", 0.5], ["Bi", "1e", "2/3", "1/3", 0]], "relaxed_in": "r²SCAN", "starting_structure": "a calculated one from the Open Quantum Materials Database"}, "ground_state": {"method": "r²SCAN", "program": "dft", "energy_above_hull_meV_per_atom": 81, "magnetic_order": "none"}, "notes_on_the_results": {"notes": ["The plasma frequency is 3.58 eV in the ab plane and 1.34 along c, with a root mean square of 3.02. On their own k-mesh, these sums have 0.60 states per eV and atom at the Fermi level.", "The resistivity times λ is 19.4 × 10⁻¹⁶ Ω m² in the ab plane and 63.7 along c, with a harmonic mean of 25.2."]}, "run_times": {"this_property": ["r²SCAN single point with band energies, 2 runs (6 atoms, 405 k-points): 17 s (bands at 56 k-points) and 27 s (bands at 135 k-points) on 4 vCPUs (Intel Xeon).", "r²SCAN single point with band energies, 3 runs (6 atoms, 405 k-points): from 10 s to 15 s (both of those: bands at 320 k-points) on 16 vCPUs, summing to 38 s.", "BoltzTraP2, band interpolation and Boltzmann transport, 3 runs (6 atoms, 5 bands): from 4 s (56 irreducible k-points) to 4 s (264 irreducible k-points) on 4 vCPUs (Intel Xeon), summing to 12 s.", "Together these used 14 vCPU-minutes."]}}